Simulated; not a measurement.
{"property": "XPS core-level shifts at a defect", "host": "zinc-blende GaP", "formula": "GaP", "space_group": "F-43m", "defect": "Tc on a site of Ga", "symbol": "Tc_Ga(0)", "charge": 0, "series": ["Core-level shifts of the host's atoms around a guest on a site of Ga in zinc-blende GaP"], "method": "Every value is calculated by DFT, and not measured, in the plane-wave PAW program VASP 6.6.1. The cell has 216 sites, on a lattice from r²SCAN in our DFT code, with one mean-value k-point, a cutoff of 410 eV, a finer grid for the density than usual and the PAW files Ga_GW, P_GW and Tc_pv. The Ga that gets a hole has Ga_d_GW instead, whose d shell is in the valence, both with the hole and without, but not in the relaxation or the table of atoms. The start is the lowest state of this charge in an earlier search of many sites, shapes and spins, in r²SCAN and HSE06. Its relaxation is in the meta-GGA r²SCAN, as a closed shell. That state's bonds, charges and core levels are used to choose at most three atoms, within 5.5 Å of the defect. On that structure, r²SCAN, the screened hybrid HSE06 and the GGA PBEsol give each one's binding energy as the difference of two total energies (ΔSCF), without and with a whole core hole. Its electron leaves the cell, the valence electrons relax, and the atoms and the other core electrons are held. The hole has no spin, and there is no spin–orbit coupling. Such an energy holds a constant of the PAW file, so only its shift is given, from a reference in the same supercell. Our own code aligns each cell with the perfect one by its far atoms' core levels, and takes out the potential of a charged defect's images, as Kumagai and Oba's point charges (Phys. Rev. B 89, 195205) in the crystal's calculated static permittivity. Bader charges are from critic2, with the smooth valence density summed in the whole density's basins, so they can differ from all-electron ones. The warm-ups start from neutral atoms' density, which in a charged cell draws a harmless warning from VASP's mixer (BRMIX).", "definitions": "A positive shift is to a higher binding energy. It's that between two peaks of one sample, with one Fermi level, in the limit of few defects. A defect that moves the Fermi level also moves all the peaks together, which isn't counted. A charged defect's own potential is counted, with no screening by free carriers or by a nearby defect of the other sign. The initial-state part is from the Kohn–Sham core level in the ground state, and the screening part is the rest, which is negative where the electrons screen the hole better than at the reference. The final state is the one that an SCF with a closed shell reached, and there are no satellites, widths or intensities. Few atoms lie beside a dilute defect, so a shift doesn't show that its peak could be seen. A small v is a vacancy.", "lab_check": "This method missed its lab check, whose mark was a mean miss of 25%. On 36 shifts of a host's atom with one or two known bonds changed, r²SCAN's mean miss was 0.63 eV, or 56% of the measured shifts' mean size (59% in HSE06 and 52% in PBEsol). Of the 34 that were measured at 0.3 eV or more, it gave 33 the right sign and 1 almost no shift, but it gave the smaller shift of Si–H in silicon the wrong sign. All are lines of O, C, Si, Ge or As, so no metal's line was checked, and none was measured at a lone defect in a bulk crystal. They are of the same bond at a surface, at an interface or in a film, where its strain, screening and charge differ. Our shift was too large in 13 of the 14 where our defect was charged (mostly O–H), and too small in 15 of the 22 where it was neutral. On 6 shifts between two forms of a guest, mostly in heavily doped or implanted samples, r²SCAN's mean miss was 2.55 eV (89%), with every sign right. Most of that miss is from two shifts in SiO₂ between forms of opposite charge, which it made about 2.5 times too large.", "known_error": "In our tests in r²SCAN, a cell about twice as large moved 35 shifts at 16 charged defects by a mean 0.02 eV (1.5% of their mean size) and at most 0.08, and 12 shifts at 6 neutral ones by a mean 0.04 eV (6%) and at most 0.15, at a deep defect in silicon. A cutoff of 600 eV with harder PAW files for the light elements moved 20 shifts by a mean 0.01 eV (0.7%). Like atoms' core levels in the perfect cells differ by up to 0.04 eV, and mostly by under 0.01, so a shift of under 0.1 eV means little. Searching 47 defects again, with three times the random moves, found a state that was over 0.1 eV lower at 5 of their 154 stable charges (3%), all in oxides.", "notes": ["Tc's own line isn't given, as this defect is the reference for Tc's other forms in this crystal.", "With one k-point, atoms that should be alike beside a deep defect in silicon can differ in their places and shifts, and the most shifted of them is the one given. This host has shown the same error.", "In our tests on a few gas molecules, the frozen core of this PAW file for P made P 2p shifts about 8% larger than all-electron ΔSCF's in PySCF."], "lines": [{"line": "P 2p", "atom": "P4", "which": "the P whose bonds the defect changes most, or one of several such, which is on or near a site of its own, 2.3 Å from the nearest part of the defect", "neighbours_in_r²SCAN": "1 Tc at 2.29 Å and 3 Ga at 2.38 Å", "Bader_charge_in_r²SCAN_e": -0.67, "against": "the line of P in the perfect crystal", "shift_eV": {"r²SCAN": 0.0, "HSE06": 0.0, "PBEsol": 0.01}, "agreement_between_methods": "The three methods agree that it's within 0.1 eV of zero. They span 0.01 eV.", "parts_in_r²SCAN_eV": {"initial_state": 0.06, "screening": -0.06}, "alignment_and_images_included_in_r²SCAN_eV": 0.0, "reference_sites_in_r²SCAN": [{"neighbours": "4 Ga at 2.36 Å", "Bader_charge_e": -0.8}]}, {"line": "Ga 2p", "atom": "Ga15", "which": "of the Ga at and around the defect, the one with the largest initial-state shift, which is on or near a site of its own, 3.9 Å from the nearest part of the defect", "neighbours_in_r²SCAN": "4 P at 2.36 to 2.38 Å", "Bader_charge_in_r²SCAN_e": 0.78, "against": "the line of Ga in the perfect crystal", "shift_eV": {"r²SCAN": -0.11, "HSE06": -0.09, "PBEsol": -0.12}, "agreement_between_methods": "The three methods don't settle the sign, as at least one is within 0.1 eV of zero. They span 0.03 eV, or 28% of their mean size.", "parts_in_r²SCAN_eV": {"initial_state": -0.04, "screening": -0.07}, "alignment_and_images_included_in_r²SCAN_eV": 0.0, "reference_sites_in_r²SCAN": [{"neighbours": "4 P at 2.36 Å", "Bader_charge_e": 0.8}]}], "structure_in_r²SCAN": {"shape": "One Tc lies on a 4-fold site of Ga, with 4 P at 2.29 Å.", "largest_force_eV_per_Å": 0.01, "triplet_above_the_closed_shell_at_this_structure_and_k_point_eV": 0.92, "nearest_and_most_shifted_atoms": {"columns": "atom, x, y and z (Å from the defect's middle), Bader charge (e), and initial-state shift (eV; Ga 2p and P 2p) from its own site in the perfect crystal, or for one of the defect's own atoms from its reference. The initial-state shifts of Ga are rough here, with the d shell frozen, which has moved them by up to 0.6 eV, or more than their size", "rows": ["Tc1 0.000 0.000 0.000 +0.42 –", "P2 1.322 1.325 1.319 -0.67 +0.06", "P3 -1.325 -1.321 1.319 -0.67 +0.06", "P4 1.318 -1.321 -1.327 -0.67 +0.06", "P5 -1.323 1.323 -1.323 -0.67 +0.04", "Ga6 2.717 -2.720 0.000 +0.78 -0.03", "Ga7 2.720 -0.003 2.717 +0.78 -0.03", "Ga8 0.002 -2.720 2.717 +0.78 -0.03", "Ga9 -0.009 2.722 2.716 +0.78 -0.04", "Ga10 -2.724 0.007 2.716 +0.78 -0.04", "Ga11 2.719 2.722 -0.011 +0.78 -0.04", "Ga12 2.717 0.007 -2.725 +0.78 -0.04", "Ga13 -2.723 -2.720 -0.010 +0.78 -0.04", "Ga14 -2.721 -0.004 -2.723 +0.78 -0.04", "Ga15 -0.008 -2.720 -2.725 +0.78 -0.04", "Ga16 0.002 2.722 -2.724 +0.78 -0.04", "Ga17 -2.724 2.723 0.001 +0.78 -0.04"]}, "primitive_cell_Å": ["2.7260 -2.7260 0.0000", "-2.7260 0.0000 -2.7260", "2.7260 2.7260 0.0000"], "supercell_matrix": [[-3, -6, -3], [-3, 0, 3], [-3, 0, -3]], "nearest_image_Å": 16.4}, "run_times": ["r²SCAN relaxation in VASP, with core levels and a triplet's single point (216 atoms): 3,271 s on 16 vCPUs (AMD EPYC).", "r²SCAN relaxation of the perfect cell in VASP, with core levels (216 atoms): 505 s on 16 vCPUs (AMD EPYC).", "r²SCAN single point in VASP, and its Bader charges in critic2, 2 runs (216 atoms): 823 to 954 s each on 16 vCPUs (AMD EPYC).", "r²SCAN single points without a core hole and with each, in VASP, from a semilocal warm-up, 4 runs (216 atoms): 758 to 966 s each on 16 vCPUs (AMD EPYC, Intel Xeon).", "HSE06 single point without a core hole, in VASP, from a semilocal warm-up, 4 runs (216 atoms): 2,041 to 2,364 s each on 16 vCPUs (AMD EPYC).", "HSE06 single point with a core hole, in VASP, from a semilocal warm-up, 4 runs (216 atoms): 1,450 to 2,580 s each on 16 vCPUs (AMD EPYC, Intel Xeon).", "PBEsol single points without a core hole and with each, in VASP, from a semilocal warm-up, 4 runs (216 atoms): 366 to 666 s each on 16 vCPUs (AMD EPYC, Intel Xeon).", "PBEsol single point without a core hole, in VASP, from a semilocal warm-up (216 atoms): 176 s on 16 vCPUs (Intel Xeon)."]}